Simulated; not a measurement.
{"formula": "KThReN4", "space_group": "P2_1/m", "property": "refractive index and optical absorption", "method": {"name": "r²SCAN by independent particles, moved to HSE06's gap, without excitons, local fields, phonons or spin–orbit coupling", "program": "dft", "known_error": "In our tests on 54 crystals with direct gaps over 1.2 eV, it missed the refractive index measured below the gap by 3% on average, while Abbe numbers were about a quarter too high, and absorption near the edge was often only half the measured."}, "notes": ["If p, d or f levels of Re form a band edge, spin–orbit coupling mixes them, which can brighten a weak or forbidden transition, though not one that parity forbids, and can shrink the spread between polarisations.", "The onsets share the error of HSE06's gap. In our tests on 150 semiconductors to which it gave 1 to 4 eV, HSE06 missed the measured gap by 0.3 eV on average, and was up to about 1 eV too narrow in ionic ones.", "Coordinates of k are in the reciprocal axes of the conventional cell.", "The remaining notes are on the crystal's structure and ground state.", "The gap in r²SCAN is typically 20 to 30% too narrow, by our tests."], "values": {"refractive_index_at_long_wavelengths": 2.19, "electronic_permittivity": 4.79, "refractive_index_at_589_nm": 2.3, "refractive_index_at_589_nm_by_polarisation": {"perpendicular to the ab plane": 2.13, "along b": 2.22, "along a": 2.52}, "birefringence_at_long_wavelengths": 0.317, "birefringence_at_589_nm": 0.387, "abbe_number": 14, "onset_of_direct_absorption_at_1_per_μm_eV": 3.62, "onset_above_band_gap_eV": 0.16, "onset_of_direct_absorption_at_10_per_μm_eV": 3.72, "direct_absorption_at_589_nm_per_μm": 0, "efficiency_of_an_ideal_solar_cell_0.5_μm_thick_by_direct_absorption_percent": 0.8}, "structure": {"cell": {"a": 6.275, "b": 5.906, "c": 7.883, "beta": 96.3}, "sites": [["K", "2e", 0.1484, 0.25, 0.3877], ["Th", "2e", 0.2936, 0.25, 0.9334], ["Re", "2e", 0.7852, 0.25, 0.8512], ["N", "2e", 0.9382, 0.25, 0.0548], ["N", "2e", 0.9931, 0.25, 0.7098], ["N", "4f", 0.4017, 0.512, 0.1592]], "relaxed_in": "r²SCAN", "starting_structure": "a calculated one from the Alexandria database"}, "ground_state": {"method": "r²SCAN", "program": "dft", "energy_above_hull_meV_per_atom": 19, "magnetic_order": "none"}, "notes_on_the_results": {"notes": ["Every transition is moved up by 0.71 eV, which makes the least direct gap 3.55 eV, as in HSE06. The band gap in HSE06 is 3.46 eV, and without phonons nothing is absorbed between the two.", "The transition across r²SCAN's least direct gap, at a point near k = (0.39, 0, −0.09), is weak: its Kane energy 2|p|²/m is 0.10 eV, as a mean over polarisations. The first transition at that point whose mean Kane energy is 1 eV or more lies 1.13 eV higher.", "Some polarisation reaches 1 per μm at 3.56 eV, and at 3.83 eV all of them do, a spread of 0.26 eV. The first polarisation lies along b and the last at 7° from c, 90° apart.", "Up to 11 eV, the mean ε₂, smoothed by 0.1 eV, has peaks of 4.8 at 4.0 eV, 6.2 at 5.4 eV, 5.5 at 7.2 eV and 4.3 at 9.7 eV."]}, "run_times": {"this_property": ["HSE06 single point with band energies (14 atoms, 36 k-points, bands at 11 k-points): 32 s on 16 vCPUs (Intel Xeon).", "r²SCAN single point with independent-particle optics (14 atoms, 60 k-points, 30-point k-mesh for the optics, 146 bands, k·p interpolation between the k-points): 99 s on 4 vCPUs (Intel Xeon).", "r²SCAN single point with independent-particle optics (14 atoms, 60 k-points, 1 k-point for the optics, 61 empty bands): 45 s on 4 vCPUs (Intel Xeon).", "Together these used 18 vCPU-minutes."]}}